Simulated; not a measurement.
{"formula": "CaCrNb2N4", "space_group": "Cmcm", "property": "electric field gradients and quadrupole couplings", "method": {"name": "r²SCAN", "program": "dft", "known_error": "In our tests on 74 crystals, none a known magnet or with a U, 83 quadrupole couplings lay typically 10% from the measured ones, but small ones can be far off, and in four salts with nearly degenerate d orbitals Fe's Mössbauer splittings were mostly 1.6 to 3 times too large."}, "notes": ["The gradients are for atoms at rest. Vzz is the tensor's principal value of largest size. A coupling is the size of eQVzz/h, for the isotope's tabulated quadrupole moment Q (Stone, IAEA, INDC(NDS)-0833, 2021). A site's number counts its element's sites in the structure's order.", "The gradients are those of the magnetic state, whose order, uneven filling of the orbitals or slight distortion can give a site a gradient or an asymmetry that the structure's symmetry forbids. Where it makes a site's atoms differ, the largest is given. An NQR line leaves out the hyperfine field of that order, which would split it.", "The remaining notes are on the crystal's structure and ground state.", "r²SCAN can give a metal moments that are too large, or that the real one lacks, and can choose the wrong order."], "caution": "Some of these results are doubtful; see the notes after them.", "structure": {"cell": {"a": 3.132, "b": 10.771, "c": 10.852}, "sites": [["Ca", "4c", 0, 0.1047, 0.25], ["Cr", "4c", 0, 0.8393, 0.25], ["Nb", "8f", 0, 0.3691, 0.0431], ["N", "4a", 0, 0, 0], ["N", "4c", 0, 0.4343, 0.25], ["N", "8f", 0, 0.2694, 0.6157]], "relaxed_in": "r²SCAN", "starting_structure": "a calculated one from the Alexandria database"}, "values": {"sites": {"Ca": {"Vzz_1e21_V_per_m2": 2.51, "asymmetry": 0.49, "isotope": "43Ca", "quadrupole_coupling_size_MHz": 2.47, "highest_NQR_line_MHz": 0.517}, "Cr": {"Vzz_1e21_V_per_m2": 1.97, "asymmetry": 0.45, "isotope": "53Cr", "quadrupole_coupling_size_MHz": 7.13, "highest_NQR_line_MHz": 3.69}, "Nb": {"Vzz_1e21_V_per_m2": 3.07, "asymmetry": 0.72, "Vzz_axis": "at 83° to its shortest bond (to N)", "isotope": "93Nb", "quadrupole_coupling_size_MHz": 23.7, "highest_NQR_line_MHz": 3.78}, "N1": {"Vzz_1e21_V_per_m2": 1.45, "asymmetry": 0.26, "isotope": "14N", "quadrupole_coupling_size_MHz": 0.716, "highest_NQR_line_MHz": 0.584}, "N2": {"Vzz_1e21_V_per_m2": 1.08, "asymmetry": 0.06, "isotope": "14N", "quadrupole_coupling_size_MHz": 0.533, "highest_NQR_line_MHz": 0.409}, "N3": {"Vzz_1e21_V_per_m2": -1.36, "asymmetry": 0.24, "isotope": "14N", "quadrupole_coupling_size_MHz": 0.674, "highest_NQR_line_MHz": 0.546}}}, "ground_state": {"method": "r²SCAN", "program": "dft", "energy_above_hull_meV_per_atom": 117, "magnetic_order": "antiferromagnetic"}, "notes_on_the_results": {"notes": ["By Löwdin's projections, Nb's d orbitals hold 3.80 electrons, and dxy + dx²−y² − (dxz + dyz)/2 − dz² is +0.11, with z along the axis of Vzz. These counts move charge from anions to cations, so they compare only between sites with like neighbours, and to about 0.03 electron. A positive imbalance makes Vzz more positive, but uneven p orbitals, which aren't counted, often outweigh it.", "At Ca, Cr, N1, N2 and N3, a coarser mesh of k-points may change the gradient by up to a quarter, or by 0.04 × 10²¹ V/m² where it is small.", "The remaining notes are on the crystal's structure and ground state.", "Without a U, r²SCAN may turn an insulating nitride with moments into a metal: in our tests HSE06 opened a gap of over 0.3 eV in 12 of 40 such metals."]}, "run_times": {"this_property": ["r²SCAN single point with electric field gradients, 2 runs (32 atoms, spin-polarised): 22 s (144 k-points) and 79 s (288 k-points) on 16 vCPUs.", "r²SCAN single point (32 atoms, 288 k-points, spin-polarised): 1.8 min on 16 vCPUs (Intel Xeon).", "Together these used 55 vCPU-minutes."]}}